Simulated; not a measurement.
{"formula": "C28H8F10S4", "space_group": "P-1", "property": "relaxed structure and formation energy", "method": {"name": "r²SCAN+rVV10", "program": "dft", "known_error": "On molecular and organic crystals with hydrogen in our tests, none with a Hubbard U, it put 14 formation energies 0.1 eV per atom below their measured enthalpies, and made volumes 5% too small, on average. Its competing phases and elements may have used any of our builds. Put on one zero, their energies agreed within 0.13 meV per atom in nine of ten, but about one magnetic run in fifty ended in another state."}, "notes": ["A learned potential took the relaxation's first steps, and DFT finished it. No distortion of lower symmetry was looked for, except any that an order of spins or orbitals brings, so the crystal may be unstable against one.", "The hull is built from a list of measured and predicted phases of these elements, in the same method. Most of those were relaxed by a learned potential and then loosely by DFT, which in a few left the potential's cell as it was.", "The cohesive energy is relative to free atoms, and not to free molecules.", "An organic compound can lie far above the hull and still keep, since its bonds change only over high barriers.", "The groups are judged by their atoms' distances, and leave out bonds to metals.", "A label such as C1 counts that element's sites, in the structure's order.", "The formation energy is relative to graphite, H₂ molecules, orthorhombic S₈ and F₂ molecules.", "Our list of phases has no other structure of this formula, so none was compared."], "caution": "Some of these results are doubtful; see the notes after them.", "structure": {"cell": {"a": 6.278, "b": 7.502, "c": 12.456, "alpha": 88.81, "beta": 78.7, "gamma": 81.65}, "sites": [["C", "2i", 0.0066, 0.0951, 0.1859], ["C", "2i", 0.0205, 0.1739, 0.3745], ["C", "2i", 0.0577, 0.5011, 0.044], ["C", "2i", 0.0851, 0.7469, 0.5197], ["C", "2i", 0.0893, 0.8259, 0.7136], ["C", "2i", 0.1657, 0.5586, 0.2217], ["C", "2i", 0.1723, 0.6179, 0.3295], ["C", "2i", 0.222, 0.0102, 0.1682], ["C", "2i", 0.239, 0.0895, 0.3516], ["C", "2i", 0.2662, 0.418, 0.0508], ["C", "2i", 0.3063, 0.6865, 0.4824], ["C", "2i", 0.3274, 0.4509, 0.1502], ["C", "2i", 0.3384, 0.0091, 0.252], ["C", "2i", 0.3552, 0.6147, 0.3763], ["H", "2i", 0.371, 0.3352, 0.9855], ["H", "2i", 0.4304, 0.697, 0.5296], ["H", "2i", 0.4838, 0.3957, 0.1703], ["H", "2i", 0.52, 0.5665, 0.3333], ["S", "2i", 0.0612, 0.2882, 0.5812], ["S", "2i", 0.0624, 0.3787, 0.8369], ["F", "2i", 0.1064, 0.8963, 0.8943], ["F", "2i", 0.2969, 0.7446, 0.7041], ["F", "2i", 0.3164, 0.9333, 0.0723], ["F", "2i", 0.3613, 0.0821, 0.4288], ["F", "2i", 0.4542, 0.0709, 0.7635]], "relaxed_in": "r²SCAN+rVV10", "before_relaxation": {"source": "a measured one from the Crystallography Open Database", "space_group": "P-1", "cell": {"a": 6.385, "b": 7.686, "c": 12.502, "alpha": 89.41, "beta": 78.66, "gamma": 80.76}, "sites": [["C", "2i", 0.0097, 0.0947, 0.187], ["C", "2i", 0.021, 0.1732, 0.3744], ["C", "2i", 0.0595, 0.5006, 0.0435], ["C", "2i", 0.0856, 0.7455, 0.5187], ["C", "2i", 0.0856, 0.8263, 0.7127], ["C", "2i", 0.1658, 0.5545, 0.2208], ["C", "2i", 0.1731, 0.6141, 0.3294], ["C", "2i", 0.2219, 0.0091, 0.1697], ["C", "2i", 0.2371, 0.088, 0.3511], ["C", "2i", 0.2632, 0.416, 0.0498], ["C", "2i", 0.3028, 0.6885, 0.4813], ["C", "2i", 0.3229, 0.4481, 0.149], ["C", "2i", 0.3343, 0.0084, 0.2528], ["C", "2i", 0.3526, 0.6147, 0.3742], ["H", "2i", 0.3545, 0.3432, 0.9927], ["H", "2i", 0.4095, 0.6977, 0.5234], ["H", "2i", 0.4597, 0.4003, 0.165], ["H", "2i", 0.4956, 0.5701, 0.3371], ["S", "2i", 0.0586, 0.2928, 0.5809], ["S", "2i", 0.0594, 0.3801, 0.8367], ["F", "2i", 0.1014, 0.8981, 0.8938], ["F", "2i", 0.2925, 0.7446, 0.7035], ["F", "2i", 0.3166, 0.9322, 0.0729], ["F", "2i", 0.3561, 0.0824, 0.4296], ["F", "2i", 0.4586, 0.0721, 0.763]]}}, "values": {"formation_energy_eV_per_atom": -0.308, "energy_above_hull_meV_per_atom": 331, "cohesive_energy_eV_per_atom": 5.42, "band_gap_eV": 1.39, "gap_is_direct": false, "least_direct_gap_eV": 1.47, "density_g_per_cm3": 1.93, "volume_Å3_per_atom": 11.38, "magnetic_order": "none", "covalent_groups_of_non_metals_per_formula_unit": {"C28H8F10S4": 1}, "dimensions_of_bonding": 0, "is_polar": false, "nearest_neighbours_Å": {"C–H": 1.08, "C–F": 1.33, "C–C": 1.38, "C–S": 1.72}, "neighbours": {"C1, C5, C8, C9 and C13": "1 F at 1.33 to 1.34 Å and 2 C at 1.38 to 1.41 Å", "C2": "3 C (1 at 1.40, 1 at 1.41 and 1 at 1.45 Å)", "C3, C4, C6 and C7": "2 C at 1.38 to 1.45 Å (127 to 129° apart) and 1 S at 1.72 to 1.74 Å", "C10, C11, C12 and C14": "1 H at 1.08 Å and 2 C at 1.38 to 1.40 Å (C–C–C 113 to 114°)", "H1, H2, H3 and H4": "1 C at 1.08 Å", "S1 and S2": "2 C at 1.72 to 1.74 Å (92 to 93° apart)", "F1, F2, F3, F4 and F5": "1 C at 1.33 to 1.34 Å"}, "lowest_mixture_of_other_formulas": [{"formula": "C", "share_of_atoms": 0.55}, {"formula": "HF", "space_group": "Cmc2_1", "share_of_atoms": 0.32, "formation_energy_eV_per_atom": -1.678, "structure_is_from": "our own calculations"}, {"formula": "S", "share_of_atoms": 0.08}, {"formula": "CF4", "space_group": "C2/c", "share_of_atoms": 0.05, "formation_energy_eV_per_atom": -2.036, "structure_is_from": "the Materials Project"}], "energy_above_that_mixture_meV_per_atom": 331}, "measured": ["Measured at 153 K: a = 6.385 Å, b = 7.686 Å, c = 12.502 Å, α = 89.41°, β = 78.66° and γ = 80.76° (Journal of the American Chemical Society, 2006; COD 4110558). The relaxed volume is 4.1% smaller. In the measured cell, the relaxed fractional coordinates put every atom but H within 0.05 Å of its measured place, and every H within 0.18 Å. A measured place of H is often rough, above all where it was found with X-rays, which hardly see H and put it too near the atom that it is bonded to.", "Measured: volume 11.87 Å³/atom (153 K, diffraction)."], "notes_on_the_results": {"notes": ["The strongest bonds, judged by their lengths, form separate C₂₈H₈S₄F₁₀ groups, and the shortest contact between those is H–F at 2.38 Å. Between atoms other than H it is F–F at 2.83 Å.", "No moments survive from a start with parallel spins.", "The band gap is indirect, from the zone-boundary point k = (0, 0.5, 0) to the zone-boundary point k = (0.5, 0.5, 0). The least direct gap lies at the zone-boundary point k = (0.5, 0.5, 0). Here k is in the reciprocal axes of the conventional cell.", "In our tests on crystals of molecules, so narrow a gap in r²SCAN+rVV10 was typically 25 to 40% narrower than HSE06's, which may itself be too narrow."]}, "run_times": {"relaxation_and_ground_state": ["The learned potential PET-MAD, first guess at the structure, which DFT may not use (50 atoms): 31 s on 4 vCPUs (AMD EPYC).", "r²SCAN+rVV10 single point (50 atoms, 18 k-points, spin-polarised): 14 s on 16 vCPUs (AMD EPYC).", "r²SCAN+rVV10 relaxation, 3 runs (50 atoms): from 12 s (18 k-points, 2 steps) to 46 s (18 k-points, 12 steps) on 16 vCPUs (AMD EPYC), summing to 83 s.", "r²SCAN+rVV10 single point with band energies, 3 runs (50 atoms, 18 k-points): from 13 s (bands at 15 k-points) to 39 s (bands at 105 k-points) on 16 vCPUs (AMD EPYC), summing to 67 s.", "Together these used 46 vCPU-minutes."]}}